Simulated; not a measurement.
{"fragment": "NH", "formula": "HN", "covered_by": "Al*, 13 in the cell, or 14.3 a nm²", "face": "CoAl(110)", "about": "Part of a network of reactions for the thermal atomic layer deposition of CoAl on itself. The slab was cut from the crystal at rev-vdW-DF2's lattice (a = 2.839 Å), and is 6.2 Å thick, with its lowest 50% of atoms held and Al and Co outermost. It's the face that NiAl and RhAl have lowest in rev-vdW-DF2, and its surface energy is 5% above that of CoAl's own lowest, (210), at the middle of the film's range of chemical potentials. In rev-vdW-DF2's tests of this slab with Cl, CO and an adatom, a finer k-mesh than the energies' moved an energy of adsorption by up to 0.02 eV (0.8%), a wider cell (where the site was the same) by 0.006 eV (0.3%), and more held layers by 0.04 eV (1.9%), where the percentages are of those energies' mean size. The clean slab has no moment in rev-vdW-DF2, but r²SCAN+rVV10 has a magnetic state that is 41 meV an atom lower, which isn't used.", "method": "Plane-wave PAW DFT in our DFT code. rev-vdW-DF2 made the structures and vibrations, from starts that learned potentials proposed, and r²SCAN+rVV10, optB88-vdW and RPBE are single points on those structures. optB88-vdW is close kin to rev-vdW-DF2, so their agreement shows little. RPBE has no dispersion, so it binds large fragments too weakly, to the slab and to each other. A star marks what is adsorbed. Energies are electronic, with no zero-point energy unless they say so. PET-MAD ran with D3 dispersion. The slab is Al32Co32, with its lowest 32 atoms held, in a cell of 0.91 nm² by 22.5 Å, with a dipole correction. Its k-mesh is 2×2 shifted for structures and 3×3 shifted for energies, which are extrapolated from a Gaussian smearing of 0.2 eV. Each energy had a search for lower electronic states. rev-vdW-DF2's also tested for a magnet, and the other methods have spin only where it found one. In a bond or a structure the slab's atoms are marked (s) and the layer's (l), and z is from the slab's highest atom under the layer alone. Atoms count as bonded within 1.22 times the sum of their covalent radii plus 0.1 Å, and hollows of different stacking aren't told apart. Wavenumbers are with the slab held still, so by the reduced mass the stretch of a bond to one of its atoms is too low, by up to about half where that atom is much the lighter. The layer is held still too, so the stretch of a heavy atom's bond to one of its light atoms can be several times too low. The layer serves as the surface. Its atoms stay near their places in the lowest arrangement found in which all touch the slab, and none of the slab's moves by over about 1.8 Å. Each energy is taken against that layer alone. Whatever the equation names is added to the whole layer. Whether such a layer would form, or last at a process's temperature, isn't tested here.", "the_layer_alone_in_rev-vdW-DF2": {"copies_by_their_bonds": {"Al to 2 Al and 2 Co": 8, "Al to 2 Al": 3, "no bond to the slab": 2}, "contacts_of_bonding_length_between_copies": {"Al–Al": 30}}, "known_errors": ["Against 9 binding energies of H, O and small molecules on Ru, Rh and Ir, derived from measurements, the mean absolute error was 0.33 eV (29% of the mean size) in rev-vdW-DF2, 0.49 (43%) in r²SCAN+rVV10, 0.33 (29%) in optB88-vdW and 0.29 (25%) in RPBE. In rev-vdW-DF2, all of them were too strong. RPBE's error is mostly that of NH₃ and two alkanes, which it binds too weakly or not at all. In rev-vdW-DF2, 7 differences between them of over 0.2 eV (0.61 on average) were 25% off, and 100% had the right sign. So rev-vdW-DF2 missed our pass mark (0.2 eV and 25%, with differences under 50% off and 85% right in sign). Trends between faces are barely tested. No measured case had a halogen, a precursor or a large ligand, or was on Mo or a compound.", "That check is of clean faces. Among spectators only two values were checked, water's binding among O on Ru and CO's barrier to burning among O on Rh (with 0.44 of a layer, against the measured 0.5), and the mean absolute error was 0.18 eV (20% of the mean size) in rev-vdW-DF2, 0.33 (37%) in r²SCAN+rVV10, 0.18 (21%) in optB88-vdW and 0.27 (30%) in RPBE. These are too few for a pass.", "A lower arrangement may exist. A fragment that is no step's reactant has seldom had such a start.", "Of 161 random states and tops on covered faces, a search twice as long from another seed found one lower by over 0.1 eV for 29 (18%), by 1.12 eV at most, and only a higher one for 25. It found one for 1 of the 2 that had none.", "In 14 random cases with no spin in the narrower cells, VASP's r²SCAN+rVV10 gave the saddles' heights over their two ends within 0.008 eV of this program's on average (1.0% of their mean size), and 0.04 eV at worst."], "search": "The learned potential PET-MAD relaxed 32 starts, and then 16 changes to the lowest. Another learned potential relaxed the lowest again, with more starts. DFT relaxed 2 of the proposed structures.", "reaction": "NH3(g) → NH* + H2(g)", "its_energy_eV": {"covered": {"rev-vdW-DF2": -1.3, "r²SCAN+rVV10": -1.3, "optB88-vdW": -1.46, "RPBE": -0.81, "range": "0.65 eV, 53% of their mean size (0.16 eV without RPBE)", "signs": "agree"}, "clean": {"rev-vdW-DF2": -0.51, "r²SCAN+rVV10": -0.53, "optB88-vdW": -0.55, "RPBE": 0.03}}, "rise_from_the_clean_face_eV": {"rev-vdW-DF2": -0.8, "r²SCAN+rVV10": -0.77, "optB88-vdW": -0.91, "RPBE": -0.84, "range": "0.14 eV, 17% of their mean size (0.14 eV without RPBE)", "signs": "agree"}, "in_rev-vdW-DF2": {"bonded": "N to 3 Al", "bonded_on_the_clean_face": "N to 1 Al and 2 Co", "bonds_to_the_slab_Å": {"N1–Al(l)": [1.91, 1.96, 1.98]}, "own_bonds_Å": {"N1–H2": 1.03}, "bader_charge_e": -1.68, "bader_charges_e": {"N1": -2.04, "H2": 0.36}, "work_function_eV": {"the_layer_alone": 4.09, "with_it": 3.81}, "wavenumbers_cm-1": "396 438 492 741 827 3371", "structure_Å": "N1 0.00 0.00 3.06; H2 -0.33 -0.47 3.91; Al(l) 1.03 1.61 3.20; Al(l) -1.47 0.76 2.02; Al(l) 1.23 -1.13 2.01"}, "run_times": ["a search for a fragment's layers with the learned potential PET-MAD (84 atoms): 1,540 s on 16 vCPUs (AMD EPYC).", "anneals by molecular dynamics, and relaxations with a learned potential, and not DFT (77 atoms): 107 s on one shared H100.", "relaxations with a learned potential, and not DFT, 2 runs (77 to 79 atoms): 1 to 6 s each on one shared H100.", "rev-vdW-DF2 relaxation of a slab in our DFT code, 7 runs (77 to 79 atoms): 33 to 51 s each on 16 vCPUs (AMD EPYC).", "rev-vdW-DF2 single point on a slab in our DFT code, with a search for lower electronic states, 3 runs (77 to 79 atoms): 17 to 384 s each on 16 vCPUs (AMD EPYC).", "a search for a fragment's poses with the learned potential PET-MAD (79 atoms): 233 s on 16 vCPUs (Intel Xeon).", "r²SCAN+rVV10 single point on a slab in our DFT code, with a search for lower electronic states, 2 runs (77 to 79 atoms): 86 to 134 s each on 16 vCPUs (AMD EPYC).", "optB88-vdW single point on a slab in our DFT code, with a search for lower electronic states, 2 runs (77 to 79 atoms): 40 to 53 s each on 16 vCPUs (AMD EPYC, Intel Xeon).", "RPBE single point on a slab in our DFT code, with a search for lower electronic states, 2 runs (77 to 79 atoms): 22 to 27 s each on 16 vCPUs (AMD EPYC).", "rev-vdW-DF2 force constants of an adsorbate by finite differences in our DFT code (79 atoms): 107 s on 16 vCPUs (AMD EPYC)."]}